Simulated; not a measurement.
{"formula": "YPO4", "space_group": "I4_1/amd", "property": "dielectric response", "method": {"name": "r²SCAN perturbation theory, at 0 K", "program": "dft", "known_error": "In our tests against measurements, in r²SCAN, electronic permittivities of main-group and closed-shell compounds were typically 4% too high (65 crystals), and static ones under 20 were 4% off (85, mostly measured at room temperature)."}, "notes": ["The indices and the reflectance, at normal incidence, hold well below the gap and above the vibrations, and the polarisability is by Clausius and Mossotti's relation. A single permittivity is a mean over directions, and the single index and the reflectance follow from the mean electronic permittivity. The principal indices are listed lowest first, and the birefringence is their spread.", "Tensors have x along a and y in the plane of a and b, and a Born tensor is that of the atom at its site's listed position, with a row for each direction of the field.", "The listed frequencies are harmonic, at Γ and transverse, with each degenerate set given once. Stability away from Γ wasn't calculated.", "The remaining notes are on the crystal's structure and ground state.", "The gap in r²SCAN is typically 20 to 30% too narrow, by our tests."], "caution": "The crystal's structure or ground state is in some doubt; see the notes after the results.", "values": {"static_permittivity": 8.59, "electronic_permittivity": 3.12, "ionic_permittivity": 5.48, "refractive_index": 1.77, "principal_refractive_indices": [1.731, 1.731, 1.832], "birefringence": 0.101, "reflectance_below_the_gap": 0.077, "electronic_polarisability_Å3_per_formula_unit": 7.09, "static_permittivity_tensor": [[8.22, 0, 0], [0, 8.22, 0], [0, 0, 9.33]], "electronic_permittivity_tensor": [[3.0, 0, 0], [0, 3.0, 0], [0, 0, 3.36]], "born_charges_e": [{"site": "Y", "mean": 3.91, "tensor": [[3.79, 0, 0], [0, 3.79, 0], [0, 0, 4.17]]}, {"site": "P", "mean": 3.73, "tensor": [[3.39, 0, 0], [0, 3.39, 0], [0, 0, 4.4]]}, {"site": "O", "mean": -1.91, "tensor": [[-1.05, 0, 0], [0, -2.54, -0.54], [0, -0.5, -2.14]]}], "infrared_active_frequencies_cm-1": [221, 299, 334, 514, 629, 988, 1057], "permittivity_that_each_adds": [2.59, 1.64, 0.24, 0.14, 0.11, 0.51, 0.25], "other_optical_frequencies_cm-1": [116, 154, 183, 206, 231, 294, 310, 327, 412, 481, 550, 572, 650, 981, 994, 1019, 1055], "highest_polar_longitudinal_frequency_cm-1": 1184}, "measured": ["The measured highest Raman-active phonon that isn't an LO mode is 1058 cm⁻¹, by Raman scattering (quoted by Errandonea et al., arXiv:1201.5249, 2012).", "A measured frequency includes anharmonicity, which a harmonic one leaves out, and a mode that the measurement doesn't see can lie higher.", "Measured: highest zone-centre phonon 1058 cm⁻¹ (Raman).", "Measured: refractive index 1.72.", "Measured: size of the birefringence 0.095 (xenotime, at 589 nm).", "Measured: size of the birefringence 0.096 (xenotime).", "Measured: static permittivity 8.1 (xenotime, natural mineral)."], "structure": {"origin_choice": 2, "cell": {"a": 6.904, "c": 6.025}, "sites": [["Y", "4a", 0, 0.75, 0.125], ["P", "4b", 0, 0.25, 0.375], ["O", "16h", 0, 0.0754, 0.2157]], "relaxed_in": "r²SCAN", "starting_structure": "a measured one from the Crystallography Open Database"}, "ground_state": {"method": "r²SCAN", "program": "dft", "energy_above_hull_meV_per_atom": 0, "magnetic_order": "none"}, "notes_on_the_results": {"notes": ["Of the 5.48 that the ions add to the mean permittivity, 2.59 comes from the vibration at 221 cm⁻¹ (kinetic energy 47% Y, 41% O and 11% P), 1.64 from that at 299 cm⁻¹ (49% Y and 45% O) and 0.51 from that at 988 cm⁻¹ (59% O and 41% P). The polar vibrations' mean frequency, weighted by what each adds and taken over inverse squares, is 270 cm⁻¹.", "The lowest optical vibration's kinetic energy is 100% O, and the highest one's 55% O and 45% P.", "The structure's symmetry forbids piezoelectricity.", "The remaining notes are on the crystal's structure and ground state.", "Learned potentials relaxed some other structures of this formula and put them higher, and DFT didn't calculate them, so one may still be lower."]}, "run_times": {"this_property": ["r²SCAN DFPT Γ-point phonons, permittivity and Born charges with their ground state (12 atoms, 4×4×4 k-mesh): 98 s on 16 vCPUs (AMD EPYC)."]}}